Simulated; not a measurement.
{"formula": "PtGe13Si17P", "space_group": "P1", "property": "plasma frequency and Fermi velocity", "method": {"name": "r²SCAN", "program": "The DFT code and BoltzTraP2 26.3.1", "known_error": "In our tests on 28 metals, its plasma frequencies missed the measured ones by 13% in the median and were mostly too high, most of all in the magnets Fe and FeSn, at 1.7 and 2.6 times the measured."}, "notes": ["BoltzTraP2 interpolated the bands from 452 irreducible k-points. The sums over the Fermi surface are at 300 K, without spin–orbit coupling. The plasma frequency is Drude's, unscreened. All electrons are taken to have one mean free path λ, which isn't calculated. Correlations that make electrons heavier are left out."], "values": {"plasma_frequency_eV": 1.55, "rms_fermi_velocity_1e5_m_per_s": 3.61, "resistivity_times_mean_free_path_1e-16_ohm_m2": 80.3, "lowest_plasma_frequency_eV": 0.72, "highest_plasma_frequency_eV": 2.38, "resistivity_times_mean_free_path_along_best_axis_1e-16_ohm_m2": 36.0, "resistivity_times_mean_free_path_along_worst_axis_1e-16_ohm_m2": 279}, "structure": {"cell": {"a": 6.811, "b": 10.246, "c": 10.298, "alpha": 81.16, "beta": 83.93, "gamma": 71.52}, "sites": [["Pt", "1a", 0.0029, 0.003, 0], ["Ge", "1a", 0.3458, 0.8025, 0.3474], ["Ge", "1a", 0.3504, 0.6703, 0.7218], ["Ge", "1a", 0.3492, 0.2914, 0.8579], ["Ge", "1a", 0.4726, 0.1844, 0.4287], ["Ge", "1a", 0.4858, 0.0526, 0.8064], ["Ge", "1a", 0.4823, 0.6837, 0.9318], ["Ge", "1a", 0.4784, 0.5606, 0.3052], ["Ge", "1a", 0.8447, 0.3563, 0.6653], ["Ge", "1a", 0.863, 0.9712, 0.8035], ["Ge", "1a", 0.8606, 0.6035, 0.9157], ["Ge", "1a", 0.9699, 0.3588, 0.8778], ["Ge", "1a", 0.9776, 0.1169, 0.6182], ["Ge", "1a", 0.9759, 0.5028, 0.4899], ["Si", "1a", 0.3393, 0.5497, 0.105], ["Si", "1a", 0.3365, 0.1726, 0.2231], ["Si", "1a", 0.3502, 0.0404, 0.6032], ["Si", "1a", 0.3491, 0.4198, 0.4789], ["Si", "1a", 0.4658, 0.3173, 0.0614], ["Si", "1a", 0.4724, 0.432, 0.68], ["Si", "1a", 0.4808, 0.8132, 0.5506], ["Si", "1a", 0.48, 0.9408, 0.1723], ["Si", "1a", 0.8281, 0.2225, 0.0545], ["Si", "1a", 0.8482, 0.7394, 0.5343], ["Si", "1a", 0.8464, 0.8751, 0.1561], ["Si", "1a", 0.8472, 0.11, 0.4125], ["Si", "1a", 0.8518, 0.4879, 0.285], ["Si", "1a", 0.9699, 0.8811, 0.3618], ["Si", "1a", 0.9782, 0.7449, 0.7368], ["Si", "1a", 0.9686, 0.2528, 0.2431], ["Si", "1a", 0.9735, 0.636, 0.1179], ["P", "1a", 0.3611, 0.9151, 0.9799]], "relaxed_in": "r²SCAN", "starting_structure": "a calculated one from the Open Quantum Materials Database"}, "ground_state": {"method": "r²SCAN", "program": "dft", "energy_above_hull_meV_per_atom": 66, "magnetic_order": "none"}, "notes_on_the_results": {"notes": ["The plasma frequency is 2.38 eV at 5° from [011], 1.01 at 19° from the normal to the bc plane and 0.72 at 6° from [11−1], with a root mean square of 1.55. On their own k-mesh, these sums have 0.15 states per eV and atom at the Fermi level.", "The resistivity times λ is 36.0 × 10⁻¹⁶ Ω m² at 6° from [011], 167 at 26° from the normal to the bc plane and 279 at 4° from [11−1], with a harmonic mean of 80.3."]}, "run_times": {"this_property": ["r²SCAN single point with band energies, 5 runs (32 atoms, 72 k-points): from 40 s (bands at 58 k-points) to 4.5 min (bands at 320 k-points) on 16 vCPUs, summing to 12 min.", "BoltzTraP2, band interpolation and Boltzmann transport, 3 runs (32 atoms, 3 bands): from 2 s (58 irreducible k-points) to 2 s (452 irreducible k-points) on 4 vCPUs (Intel Xeon), summing to 6 s.", "Together these used 3.3 vCPU-hours."]}}